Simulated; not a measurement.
{"formula": "Cs2Al2O(PO4)2", "space_group": "P-1", "property": "Seebeck coefficient against doping and temperature", "of": {"carriers": "electrons"}, "method": {"name": "Boltzmann equation at a constant relaxation time, on r²SCAN's bands with spin–orbit coupling", "program": "The DFT code and BoltzTraP2 26.3.1", "known_error": "In our only tests with gaps over 1 eV in r²SCAN, on three oxides and TiCoSb, whose gaps reach 2.2 eV, it fell short of all 14 measured coefficients, typically by a third."}, "notes": ["BoltzTraP2 interpolated the bands from 228 k-points that symmetry leaves distinct, and misses further points near the edges by about 1 meV.", "Each mass is that of one parabolic band with as many electrons and the same conductivity or Seebeck coefficient.", "The values without an axis are for grains of all orientations side by side. In so low a symmetry the axes are the conductivity's principal ones, which are found anew at each doping and temperature.", "While one sign of carrier conducts, the coefficient depends on how the relaxation time changes with energy, and not on its length. The second set of values has scattering in proportion to the density of states, which in doped crystals missed measurements by more, nearly always falling short, and sometimes had the wrong sign.", "The highest power factor is sought among the dopings of 10¹⁷ to 10²¹ per cm³ that give the coefficient the carriers' own sign, and leave the Fermi level within 0.5 eV of the gap.", "Doping only moves the Fermi level in the static crystal's bands, which is crude at 10²¹ per cm³. Phonon drag and polarons are left out, and whether the crystal can be so doped or so heated isn't calculated.", "The remaining notes are on the crystal's structure and ground state.", "The gap in r²SCAN is typically 20 to 30% too narrow, by our tests."], "caution": "Some of these results are doubtful; see the notes after them.", "structure": {"cell": {"a": 4.928, "b": 7.148, "c": 8.073, "alpha": 96.43, "beta": 106.9, "gamma": 108.73}, "sites": [["Cs", "2i", 0.2278, 0.7983, 0.6504], ["Al", "2i", 0.1525, 0.2362, 0.969], ["P", "2i", 0.384, 0.6488, 0.2256], ["O", "1a", 0, 0, 0], ["O", "2i", 0.0893, 0.696, 0.2002], ["O", "2i", 0.2804, 0.4143, 0.1724], ["O", "2i", 0.4001, 0.2643, 0.5876], ["O", "2i", 0.4805, 0.2605, 0.9125]], "relaxed_in": "r²SCAN", "starting_structure": "a calculated one from the Materials Project"}, "values": {"net_doping_per_cm3": [1e+18, 1e+19, 1e+20, 1e+21], "seebeck_coefficient_microvolt_per_K": {"300 K": [-394, -204, -64, null], "600 K": [-484, -288, -117, null], "900 K": [-537, -340, -158, null]}, "seebeck_coefficient_with_scattering_by_density_of_states_microvolt_per_K": {"300 K": [-345, -162, -41, null], "600 K": [-435, -242, -82, null], "900 K": [-488, -292, -116, null]}, "seebeck_coefficient_by_axis_microvolt_per_K": {"best conducting": {"300 K": [-394, -204, -64, null], "600 K": [-484, -289, -117, null], "900 K": [-538, -341, -159, null]}, "second": {"300 K": [-394, -204, -64, null], "600 K": [-484, -288, -117, null], "900 K": [-537, -340, -158, null]}, "third": {"300 K": [-394, -204, -63, null], "600 K": [-483, -288, -116, null], "900 K": [-536, -340, -157, null]}}, "conductivity_over_relaxation_time_1e18_per_ohm_m_s": {"300 K": [0.06, 0.6, 5.8, null], "600 K": [0.059, 0.59, 5.7, null], "900 K": [0.058, 0.57, 5.6, null]}, "conductivity_over_relaxation_time_by_axis_1e18_per_ohm_m_s": {"best conducting": {"300 K": [0.066, 0.66, 6.3, null], "600 K": [0.065, 0.64, 6.3, null], "900 K": [0.063, 0.63, 6.2, null]}, "second": {"300 K": [0.058, 0.58, 5.6, null], "600 K": [0.057, 0.56, 5.5, null], "900 K": [0.055, 0.55, 5.4, null]}, "third": {"300 K": [0.057, 0.57, 5.5, null], "600 K": [0.056, 0.56, 5.4, null], "900 K": [0.054, 0.54, 5.3, null]}}, "fermi_level_above_the_conduction_band_bottom_eV": {"300 K": [-0.05, 0.02, 0.16, null], "600 K": [-0.16, -0.03, 0.15, null], "900 K": [-0.29, -0.11, 0.13, null]}, "conductivity_mass_in_electron_masses": {"300 K": [0.47, 0.47, 0.49, null], "600 K": [0.48, 0.48, 0.49, null], "900 K": [0.49, 0.49, 0.5, null]}, "seebeck_mass_in_electron_masses": {"300 K": [0.46, 0.46, 0.47, null], "600 K": [0.46, 0.46, 0.47, null], "900 K": [0.47, 0.47, 0.47, null]}, "highest_power_factor_over_relaxation_time_1e10_W_per_m_K2_s": {"300 K": 2.8, "600 K": 7.9, "900 K": 14}, "doping_at_that_power_factor_per_cm3": {"300 K": 3e+19, "600 K": 8e+19, "900 K": 1e+20}, "seebeck_coefficient_at_that_power_factor_microvolt_per_K": {"300 K": -130, "600 K": -131, "900 K": -135}, "gap_of_these_bands_eV": 5.76}, "ground_state": {"method": "r²SCAN", "program": "dft", "energy_above_hull_meV_per_atom": 0, "magnetic_order": "none"}, "notes_on_the_results": {"notes": ["The bands have a gap of 5.76 eV, against a gap of 5.76 eV without spin–orbit coupling.", "Within 0.3 eV of their bottom, the conduction bands have minima at Γ (one valley).", "A null Seebeck coefficient at one doping is where the Fermi level would lie over 0.5 eV beyond the gap, which wasn't calculated."]}, "run_times": {"this_property": ["r²SCAN+SOC single point with band energies, 3 runs (15 atoms, 48 k-points): from 27 s (bands at 71 k-points) to 41 s (bands at 86 k-points) on 16 vCPUs (AMD EPYC), summing to 1.7 min.", "BoltzTraP2, band interpolation and Boltzmann transport (15 atoms, 8 bands, 228 irreducible k-points): 6 s on 4 vCPUs (AMD EPYC).", "BoltzTraP2, band interpolation and search for valleys (15 atoms, 8 bands, 228 irreducible k-points): 4 s on 4 vCPUs (AMD EPYC).", "Together these used 28 vCPU-minutes."]}}